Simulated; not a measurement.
{"series": "Responses to fields and strains: Wurtzites with 6 B on cation sites, in a cell of 48 formula units, stress-free", "what_changes": "the host", "about": "These values are gathered from the members' own records, and the series may have further members that aren't given here. A pair of members is compared in the methods that have both. The methods disagree on it if two put it in opposite orders, each by more than any stated margin, and it's otherwise too close to tell if one is within that margin. Signs are counted likewise. A percentage is null where the mean size is within the margin. Agreement between methods doesn't show that they're right.", "quantities": [{"quantity": "the wurtzite phase's static permittivity along c", "methods_and_checks": [{"for": ["AlN", "Al0.75Sc0.25N", "Al0.67Sc0.33N"], "about": "DFT, for one domain at 0 K, from structures that the learned potential PET-MAD proposed. Each functional has its own relaxations. Against measurements, the static permittivity of stress-free cells in r²SCAN+rVV10 had errors of −35 to +15% (9 values) in AlN and its alloys."}, {"for": ["GaN", "Ga0.75Sc0.25N"], "about": "DFT, for one domain at 0 K, from structures that the learned potential PET-MAD proposed. Each functional has its own relaxations. Against measurements, the static permittivity of stress-free cells in r²SCAN+rVV10 had errors of +0 to +1% (2 values) in GaN."}], "members": [{"member": "AlN", "r²SCAN+rVV10": 9.81, "r²SCAN": 9.86, "PBEsol": 10.33, "LDA": 10.02, "HSE06": 9.66}, {"member": "GaN", "r²SCAN+rVV10": 11.44, "r²SCAN": 11.85, "PBEsol": 11.71, "LDA": 11.13, "HSE06": 10.96}, {"member": "Al0.75Sc0.25N", "r²SCAN+rVV10": 14.0, "r²SCAN": 13.97, "PBEsol": 15.2, "LDA": 15.07, "HSE06": 13.82}, {"member": "Al0.67Sc0.33N", "r²SCAN+rVV10": 16.5, "r²SCAN": 16.46, "PBEsol": 18.17, "LDA": 17.91, "HSE06": 16.21}, {"member": "Ga0.75Sc0.25N", "r²SCAN+rVV10": 14.31, "r²SCAN": 14.33, "PBEsol": 15.2, "LDA": 14.91, "HSE06": 13.75}], "agreement": {"margin": 0.05, "all methods": {"on_each_member's_sign": {"agree": 5, "disagree": 0}, "on_each_pair's_order": {"agree": 9, "disagree": 1}}, "r²SCAN against r²SCAN+rVV10": {"on_each_member's_sign": {"agree": 5, "disagree": 0}, "on_each_pair's_order": {"agree": 10, "disagree": 0}, "mean_difference": 0.082, "mean_absolute_difference_as_percent_of_the_mean_size": 0.8, "mean_absolute_difference_in_changes_between_members_as_percent_of_their_mean_size": 6.0}, "PBEsol against r²SCAN+rVV10": {"on_each_member's_sign": {"agree": 5, "disagree": 0}, "on_each_pair's_order": {"agree": 9, "disagree": 0, "too_close_to_tell": 1}, "mean_difference": 0.91, "mean_absolute_difference_as_percent_of_the_mean_size": 6.9, "mean_absolute_difference_in_changes_between_members_as_percent_of_their_mean_size": 21.4}, "LDA against r²SCAN+rVV10": {"on_each_member's_sign": {"agree": 5, "disagree": 0}, "on_each_pair's_order": {"agree": 9, "disagree": 1}, "mean_difference": 0.596, "mean_absolute_difference_as_percent_of_the_mean_size": 5.4, "mean_absolute_difference_in_changes_between_members_as_percent_of_their_mean_size": 26.5}, "HSE06 against r²SCAN+rVV10": {"on_each_member's_sign": {"agree": 5, "disagree": 0}, "on_each_pair's_order": {"agree": 9, "disagree": 1}, "mean_difference": -0.332, "mean_absolute_difference_as_percent_of_the_mean_size": 2.5, "mean_absolute_difference_in_changes_between_members_as_percent_of_their_mean_size": 6.9}}}, {"quantity": "the wurtzite phase's e33, in C/m²", "methods_and_checks": [{"for": ["AlN", "Al0.75Sc0.25N", "Al0.67Sc0.33N"], "about": "DFT, for one domain at 0 K, from structures that the learned potential PET-MAD proposed. Each functional has its own relaxations. Against measurements, the constants e of stress-free cells in r²SCAN+rVV10 had errors of −13 to +24% (14 values) in AlN and its alloys."}, {"for": ["GaN", "Ga0.75Sc0.25N"], "about": "DFT, for one domain at 0 K, from structures that the learned potential PET-MAD proposed. Each functional has its own relaxations. This quantity wasn't checked against measurements in GaN."}], "members": [{"member": "AlN", "r²SCAN+rVV10": 1.28, "r²SCAN": 1.23, "PBEsol": 1.43, "LDA": 1.5, "HSE06": 1.36}, {"member": "GaN", "r²SCAN+rVV10": 0.28, "r²SCAN": 0.04, "PBEsol": 0.43, "LDA": 0.54, "HSE06": 0.38}, {"member": "Al0.75Sc0.25N", "r²SCAN+rVV10": 2.77, "r²SCAN": 2.67, "PBEsol": 2.99, "LDA": 3.16, "HSE06": 2.8}, {"member": "Al0.67Sc0.33N", "r²SCAN+rVV10": 2.37, "r²SCAN": 2.22, "PBEsol": 2.58, "LDA": 2.86, "HSE06": 2.32}, {"member": "Ga0.75Sc0.25N", "r²SCAN+rVV10": 2.12, "r²SCAN": 2.02, "PBEsol": 2.12, "LDA": 2.23, "HSE06": 2.06}], "agreement": {"margin": 0.015, "all methods": {"on_each_member's_sign": {"agree": 5, "disagree": 0}, "on_each_pair's_order": {"agree": 10, "disagree": 0}}, "r²SCAN against r²SCAN+rVV10": {"on_each_member's_sign": {"agree": 5, "disagree": 0}, "on_each_pair's_order": {"agree": 10, "disagree": 0}, "mean_difference": -0.128, "mean_absolute_difference_as_percent_of_the_mean_size": 7.3, "mean_absolute_difference_in_changes_between_members_as_percent_of_their_mean_size": 7.1}, "PBEsol against r²SCAN+rVV10": {"on_each_member's_sign": {"agree": 5, "disagree": 0}, "on_each_pair's_order": {"agree": 10, "disagree": 0}, "mean_difference": 0.146, "mean_absolute_difference_as_percent_of_the_mean_size": 8.3, "mean_absolute_difference_in_changes_between_members_as_percent_of_their_mean_size": 8.2}, "LDA against r²SCAN+rVV10": {"on_each_member's_sign": {"agree": 5, "disagree": 0}, "on_each_pair's_order": {"agree": 10, "disagree": 0}, "mean_difference": 0.294, "mean_absolute_difference_as_percent_of_the_mean_size": 16.7, "mean_absolute_difference_in_changes_between_members_as_percent_of_their_mean_size": 15.3}, "HSE06 against r²SCAN+rVV10": {"on_each_member's_sign": {"agree": 5, "disagree": 0}, "on_each_pair's_order": {"agree": 10, "disagree": 0}, "mean_difference": 0.02, "mean_absolute_difference_as_percent_of_the_mean_size": 3.6, "mean_absolute_difference_in_changes_between_members_as_percent_of_their_mean_size": 7.4}}}, {"quantity": "the wurtzite phase's d33 with its plane clamped, in pm/V", "methods_and_checks": [{"for": ["AlN", "Al0.75Sc0.25N", "Al0.67Sc0.33N"], "about": "DFT, for one domain at 0 K, from structures that the learned potential PET-MAD proposed. Each functional has its own relaxations. Against measurements, the constants d of stress-free cells in r²SCAN+rVV10 had errors of −22 to +28% (9 values) in AlN and its alloys."}, {"for": ["GaN", "Ga0.75Sc0.25N"], "about": "DFT, for one domain at 0 K, from structures that the learned potential PET-MAD proposed. Each functional has its own relaxations. This quantity wasn't checked against measurements in GaN."}], "members": [{"member": "AlN", "r²SCAN+rVV10": 3.17, "r²SCAN": 3.04, "PBEsol": 3.77, "LDA": 3.78, "HSE06": 3.34}, {"member": "GaN", "r²SCAN+rVV10": 0.69, "r²SCAN": 0.1, "PBEsol": 1.07, "LDA": 1.24, "HSE06": 0.9}, {"member": "Al0.75Sc0.25N", "r²SCAN+rVV10": 12.06, "r²SCAN": 11.47, "PBEsol": 14.69, "LDA": 15.2, "HSE06": 12.29}, {"member": "Al0.67Sc0.33N", "r²SCAN+rVV10": 13.02, "r²SCAN": 11.97, "PBEsol": 16.34, "LDA": 17.79, "HSE06": 12.89}, {"member": "Ga0.75Sc0.25N", "r²SCAN+rVV10": 8.47, "r²SCAN": 8.08, "PBEsol": 8.95, "LDA": 8.97, "HSE06": 8.15}], "agreement": {"margin": 0.05, "all methods": {"on_each_member's_sign": {"agree": 5, "disagree": 0}, "on_each_pair's_order": {"agree": 10, "disagree": 0}}, "r²SCAN against r²SCAN+rVV10": {"on_each_member's_sign": {"agree": 5, "disagree": 0}, "on_each_pair's_order": {"agree": 10, "disagree": 0}, "mean_difference": -0.55, "mean_absolute_difference_as_percent_of_the_mean_size": 7.4, "mean_absolute_difference_in_changes_between_members_as_percent_of_their_mean_size": 6.1}, "PBEsol against r²SCAN+rVV10": {"on_each_member's_sign": {"agree": 5, "disagree": 0}, "on_each_pair's_order": {"agree": 10, "disagree": 0}, "mean_difference": 1.48, "mean_absolute_difference_as_percent_of_the_mean_size": 19.8, "mean_absolute_difference_in_changes_between_members_as_percent_of_their_mean_size": 23.9}, "LDA against r²SCAN+rVV10": {"on_each_member's_sign": {"agree": 5, "disagree": 0}, "on_each_pair's_order": {"agree": 10, "disagree": 0}, "mean_difference": 1.91, "mean_absolute_difference_as_percent_of_the_mean_size": 25.6, "mean_absolute_difference_in_changes_between_members_as_percent_of_their_mean_size": 33.2}, "HSE06 against r²SCAN+rVV10": {"on_each_member's_sign": {"agree": 5, "disagree": 0}, "on_each_pair's_order": {"agree": 10, "disagree": 0}, "mean_difference": 0.032, "mean_absolute_difference_as_percent_of_the_mean_size": 2.8, "mean_absolute_difference_in_changes_between_members_as_percent_of_their_mean_size": 4.3}}}, {"quantity": "the wurtzite phase's thickness coupling kt², in %", "methods_and_checks": [{"for": ["AlN", "Al0.75Sc0.25N", "Al0.67Sc0.33N"], "about": "DFT, for one domain at 0 K, from structures that the learned potential PET-MAD proposed. Each functional has its own relaxations. Against measurements, the coupling of stress-free cells in r²SCAN+rVV10 had errors of −4 to +94% (7 values) in AlN and its alloys."}, {"for": ["GaN", "Ga0.75Sc0.25N"], "about": "DFT, for one domain at 0 K, from structures that the learned potential PET-MAD proposed. Each functional has its own relaxations. This quantity wasn't checked against measurements in GaN."}], "members": [{"member": "AlN", "r²SCAN+rVV10": 4.5, "r²SCAN": 4.1, "PBEsol": 5.6, "LDA": 6.0, "HSE06": 5.0}, {"member": "GaN", "r²SCAN+rVV10": 0.2, "r²SCAN": 0.0, "PBEsol": 0.4, "LDA": 0.7, "HSE06": 0.3}, {"member": "Al0.75Sc0.25N", "r²SCAN+rVV10": 21.3, "r²SCAN": 19.8, "PBEsol": 24.6, "LDA": 26.4, "HSE06": 22.0}, {"member": "Al0.67Sc0.33N", "r²SCAN+rVV10": 17.5, "r²SCAN": 15.4, "PBEsol": 20.8, "LDA": 24.3, "HSE06": 17.3}, {"member": "Ga0.75Sc0.25N", "r²SCAN+rVV10": 12.4, "r²SCAN": 11.4, "PBEsol": 12.3, "LDA": 13.1, "HSE06": 12.1}], "agreement": {"margin": 0.15, "all methods": {"on_each_member's_sign": {"agree": 4, "disagree": 0, "too_close_to_tell": 1}, "on_each_pair's_order": {"agree": 10, "disagree": 0}}, "r²SCAN against r²SCAN+rVV10": {"on_each_member's_sign": {"agree": 4, "disagree": 0, "too_close_to_tell": 1}, "on_each_pair's_order": {"agree": 10, "disagree": 0}, "mean_difference": -1.04, "mean_absolute_difference_as_percent_of_the_mean_size": 9.3, "mean_absolute_difference_in_changes_between_members_as_percent_of_their_mean_size": 8.9}, "PBEsol against r²SCAN+rVV10": {"on_each_member's_sign": {"agree": 5, "disagree": 0}, "on_each_pair's_order": {"agree": 10, "disagree": 0}, "mean_difference": 1.56, "mean_absolute_difference_as_percent_of_the_mean_size": 14.3, "mean_absolute_difference_in_changes_between_members_as_percent_of_their_mean_size": 17.9}, "LDA against r²SCAN+rVV10": {"on_each_member's_sign": {"agree": 5, "disagree": 0}, "on_each_pair's_order": {"agree": 10, "disagree": 0}, "mean_difference": 2.92, "mean_absolute_difference_as_percent_of_the_mean_size": 26.1, "mean_absolute_difference_in_changes_between_members_as_percent_of_their_mean_size": 30.8}, "HSE06 against r²SCAN+rVV10": {"on_each_member's_sign": {"agree": 5, "disagree": 0}, "on_each_pair's_order": {"agree": 10, "disagree": 0}, "mean_difference": 0.16, "mean_absolute_difference_as_percent_of_the_mean_size": 3.2, "mean_absolute_difference_in_changes_between_members_as_percent_of_their_mean_size": 4.9}}}, {"quantity": "the wurtzite phase's C33, in GPa", "methods_and_checks": [{"for": ["AlN", "Al0.75Sc0.25N", "Al0.67Sc0.33N"], "about": "DFT, for one domain at 0 K, from structures that the learned potential PET-MAD proposed. Each functional has its own relaxations. Against measurements, the stiffness of stress-free cells in r²SCAN+rVV10 had errors of −16 to +14% (19 values) in AlN and its alloys."}, {"for": ["GaN", "Ga0.75Sc0.25N"], "about": "DFT, for one domain at 0 K, from structures that the learned potential PET-MAD proposed. Each functional has its own relaxations. Against measurements, the stiffness of stress-free cells in r²SCAN+rVV10 had errors of −2 to +5% (5 values) in GaN."}], "members": [{"member": "AlN", "r²SCAN+rVV10": 405.0, "r²SCAN": 403.0, "PBEsol": 378.0, "LDA": 397.0, "HSE06": 405.0}, {"member": "GaN", "r²SCAN+rVV10": 414.0, "r²SCAN": 397.0, "PBEsol": 402.0, "LDA": 433.0, "HSE06": 417.0}, {"member": "Al0.75Sc0.25N", "r²SCAN+rVV10": 230.0, "r²SCAN": 233.0, "PBEsol": 204.0, "LDA": 208.0, "HSE06": 228.0}, {"member": "Al0.67Sc0.33N", "r²SCAN+rVV10": 182.0, "r²SCAN": 185.0, "PBEsol": 158.0, "LDA": 161.0, "HSE06": 180.0}, {"member": "Ga0.75Sc0.25N", "r²SCAN+rVV10": 250.0, "r²SCAN": 250.0, "PBEsol": 236.0, "LDA": 248.0, "HSE06": 253.0}], "agreement": {"margin": 1.5, "all methods": {"on_each_member's_sign": {"agree": 5, "disagree": 0}, "on_each_pair's_order": {"agree": 9, "disagree": 1}}, "r²SCAN against r²SCAN+rVV10": {"on_each_member's_sign": {"agree": 5, "disagree": 0}, "on_each_pair's_order": {"agree": 9, "disagree": 1}, "mean_difference": -2.6, "mean_absolute_difference_as_percent_of_the_mean_size": 1.7, "mean_absolute_difference_in_changes_between_members_as_percent_of_their_mean_size": 7.0}, "PBEsol against r²SCAN+rVV10": {"on_each_member's_sign": {"agree": 5, "disagree": 0}, "on_each_pair's_order": {"agree": 10, "disagree": 0}, "mean_difference": -20.6, "mean_absolute_difference_as_percent_of_the_mean_size": 7.0, "mean_absolute_difference_in_changes_between_members_as_percent_of_their_mean_size": 6.6}, "LDA against r²SCAN+rVV10": {"on_each_member's_sign": {"agree": 5, "disagree": 0}, "on_each_pair's_order": {"agree": 10, "disagree": 0}, "mean_difference": -6.8, "mean_absolute_difference_as_percent_of_the_mean_size": 4.9, "mean_absolute_difference_in_changes_between_members_as_percent_of_their_mean_size": 15.8}, "HSE06 against r²SCAN+rVV10": {"on_each_member's_sign": {"agree": 5, "disagree": 0}, "on_each_pair's_order": {"agree": 10, "disagree": 0}, "mean_difference": 0.4, "mean_absolute_difference_as_percent_of_the_mean_size": 0.7, "mean_absolute_difference_in_changes_between_members_as_percent_of_their_mean_size": 2.3}}}]}